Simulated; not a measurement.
{"formula": "CaClF", "space_group": "P4/nmm", "property": "Bader charges", "method": {"name": "r²SCAN, with Bader's analysis of the density", "program": "our DFT code", "known_error": "In our tests on over 100 crystals, our DFT code's and VASP's mean charges of an element differed by 0.01 e in the median, and by about 0.3 e at most, in perchlorates, where our DFT code's match a calculation with all the electrons."}, "notes": ["A Bader charge is not an oxidation state: in a salt it's usually smaller, and in an alloy it also counts how the atoms share the space.", "Our own script averages the atoms' charges, and gives any maximum of the density on a bond between two like atoms of a non-metal or metalloid to those atoms.", "The remaining notes are on the crystal's structure and ground state.", "The gap of a halide in r²SCAN is typically 25 to 35% too narrow, by our tests."], "values": {"mean_charges_e": {"Ca": 1.66, "Cl": -0.82, "F": -0.85}, "mean_basin_volumes_Å3": {"Ca": 12.1, "Cl": 26.9, "F": 12.4}}, "structure": {"origin_choice": 2, "cell": {"a": 3.867, "c": 6.871}, "sites": [["Ca", "2c", 0.25, 0.25, 0.1932], ["Cl", "2c", 0.25, 0.25, 0.6465], ["F", "2a", 0.75, 0.25, 0]], "relaxed_in": "r²SCAN", "starting_structure": "a measured one from the Crystallography Open Database"}, "ground_state": {"method": "r²SCAN", "program": "our DFT code", "energy_above_hull_meV_per_atom": 0, "magnetic_order": "none"}, "run_times": {"this_property": ["Our DFT code, r²SCAN single point with Bader charges (6 atoms, 384 k-points): 5 s on 4 vCPUs (AMD EPYC)."]}}